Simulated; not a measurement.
{"formula": "Ni3Pt", "space_group": "Pm-3m", "property": "dilute substitutional solute", "of": {"solute": "Al"}, "method": {"name": "r²SCAN supercell, relaxed in a fixed cell and corrected for its strain", "program": "dft", "known_error": "In pure non-magnetic metals, plain r²SCAN missed 22 measured heats of solution by 0.13 eV on average and up to 0.5, 32 changes of volume by 0.6 Å³ and up to 3.8, with transition metals' the worst, and 18 bindings with a vacancy by 0.07 eV and up to 0.2, and all three heats at saturation were 0.3 to 0.7 eV too high; no compound was checked; no magnet was checked in this functional."}, "notes": ["One atom of Al took the place of one of Ni or Pt in a ferromagnetic supercell of 64 atoms that repeats every 10.2 Å, and the atoms were relaxed in the fixed cell. Each of two unlike sites was calculated.", "No site between the atoms was calculated. Each relaxation kept its starting symmetry, so a lower form with less would have been missed. Zero-point motion and the entropy of vibrations are left out.", "The values leave out spin–orbit coupling.", "The remaining notes are on the crystal's structure and ground state.", "r²SCAN can give a metal moments that are too large, or that the real one lacks, and can choose the wrong order."], "values": {"replaces": "Ni", "heat_of_solution_from_its_element_eV": -1.9, "chemical_potential_of_the_replaced_atom_for_that_heat_from_its_element_eV": -0.05, "heat_of_solution_at_saturation_eV": 0.28, "change_of_volume_Å3_per_solute_atom": 2.2}, "structure": {"cell": {"a": 3.623}, "sites": [["Ni", "3c", 0, 0.5, 0.5], ["Pt", "1a", 0, 0, 0]], "relaxed_in": "r²SCAN", "starting_structure": "a calculated one from the Materials Project"}, "ground_state": {"method": "r²SCAN", "program": "dft", "energy_above_hull_meV_per_atom": 0, "magnetic_order": "ferromagnetic"}, "notes_on_the_results": {"notes": ["Its heat of solution on Ni is −1.90 eV, counted from fcc Al (space group Fm-3m), so dissolving it gives off heat. That is for the growth of the host that favours the solute most, with a chemical potential, counted from the element at 0 K, of −0.05 eV for Ni, in equilibrium with solid NiPt from the Materials Project. It would be −1.53 eV on Pt, in the growth that favours each. So those differences aren't site preferences. In a growth in which the host is poorest in Ni, the Al prefers the site of Ni to that of Pt by 0.51 eV. In a growth in which the host is poorest in Pt, the Al prefers the site of Ni to that of Pt by 0.32 eV. At saturation the heat on Ni is 0.28 eV, with chemical potentials, counted from the elements at 0 K, of −2.13 eV for Al and 0.00 eV for Ni, in equilibrium with elemental Ni and solid Pt₂NiAl from Alexandria. That heat depends on how stable solid Pt₂NiAl really is, for which only a predicted structure was used. The higher that is, the less dissolves.", "Relaxing moves the nearest atoms: 8 Ni by 0.02 Å outwards on average; 4 Pt by 0.02 Å inwards on average. By the cell's stress and the host's bulk modulus, each atom of Al would swell the crystal by 2.2 Å³, or 19% of a mean atom's volume. The Al has next to no moment. It changes the crystal's net moment by −1.95 μB."]}, "run_times": {"this_property": ["Choice of a supercell: 4 s on 16 vCPUs (AMD EPYC).", "r²SCAN single point, 3 runs (4 atoms, 3,456 k-points, spin-polarised): 12 to 16 s each on 4 vCPUs (AMD EPYC), summing to 44 s.", "r²SCAN single point, 2 runs (64 atoms, 6×6×6 k-mesh, spin-polarised): 2.4 to 8.0 min each on 16 vCPUs (AMD EPYC).", "r²SCAN relaxation in a fixed cell, 4 runs (64 atoms, 3×3×3 k-mesh, spin-polarised): from 59 s to 1.7 min (both of those: 4 steps) on 16 vCPUs (AMD EPYC), summing to 5.5 min.", "Together these used 4.3 vCPU-hours.", "Its runs, timed or not, include those on the perfect crystal, but not any shared ones behind its elements' energies and its competing phases."]}}